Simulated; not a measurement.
{"formula": "NaSbP2S6", "space_group": "P2_1", "property": "infrared spectrum", "method": {"name": "r²SCAN, from the harmonic vibrations at Γ and the Born charges", "program": "dft", "known_error": "In our tests of r²SCAN on 200 measured infrared and Raman lines of 41 crystals, half of the frequencies were within 1.6% and nine in ten within 7%, soft ones worst, but no intensity was compared with a measurement."}, "notes": ["By symmetry, the optical modes are 29A + 28B, seen in both Raman and infrared spectra.", "Only a few kinds of bond are examined in naming a mode's motion, so it may also stretch others.", "The lines are at their harmonic, transverse frequencies. Stability away from Γ wasn't calculated. Intensities are areas, averaged over directions and for a mole of the formula as it's written. A relative one has the largest as 100. Brackets give the direction of the field that is absorbed. Only the main shares of the kinetic energy are given.", "The values leave out spin–orbit coupling.", "The remaining notes are on the crystal's structure and ground state.", "The gap in r²SCAN is typically 20 to 30% too narrow, by our tests.", "With spin–orbit coupling a gap in r²SCAN is usually too narrow, so it needn't be nearer the real one than the gap without."], "caution": "Some of these results are doubtful; see the notes after them.", "values": {"infrared_active_lines": 57, "strongest_line_cm-1": 672, "its_intensity_km_per_mol": 449, "total_intensity_km_per_mol": 3276, "highest_polar_longitudinal_frequency_cm-1": 686, "lines": [{"frequency_cm-1": 40, "symmetry": "A (∥ b)", "relative_intensity": 1, "raman_active": true, "kinetic_energy": "Sb 73%, S 20%"}, {"frequency_cm-1": 54, "symmetry": "B (⊥ b)", "relative_intensity": 4, "raman_active": true, "kinetic_energy": "S 49%, Sb 25%, Na 19%"}, {"frequency_cm-1": 54, "symmetry": "A (∥ b)", "relative_intensity": 2, "raman_active": true, "kinetic_energy": "Sb 44%, S 33%, Na 20%"}, {"frequency_cm-1": 60, "symmetry": "A (∥ b)", "relative_intensity": 7, "raman_active": true, "kinetic_energy": "Na 51%, Sb 22%, S 20%"}, {"frequency_cm-1": 63, "symmetry": "B (⊥ b)", "relative_intensity": 12, "raman_active": true, "kinetic_energy": "S 46%, Na 23%, Sb 22%"}, {"frequency_cm-1": 68, "symmetry": "B (⊥ b)", "relative_intensity": 22, "raman_active": true, "kinetic_energy": "S 58%, Na 16%"}, {"frequency_cm-1": 70, "symmetry": "A (∥ b)", "relative_intensity": 0, "raman_active": true, "kinetic_energy": "S 50%, Na 27%"}, {"frequency_cm-1": 80, "symmetry": "B (⊥ b)", "relative_intensity": 18, "raman_active": true, "kinetic_energy": "Sb 35%, S 34%, Na 22%"}, {"frequency_cm-1": 82, "symmetry": "A (∥ b)", "relative_intensity": 4, "raman_active": true, "kinetic_energy": "S 62%, Na 25%"}, {"frequency_cm-1": 85, "symmetry": "B (⊥ b)", "relative_intensity": 4, "raman_active": true, "kinetic_energy": "S 44%, Na 34%, Sb 18%"}, {"frequency_cm-1": 85, "symmetry": "A (∥ b)", "relative_intensity": 0, "raman_active": true, "kinetic_energy": "Na 63%, S 31%"}, {"frequency_cm-1": 92, "symmetry": "B (⊥ b)", "relative_intensity": 28, "raman_active": true, "kinetic_energy": "S 50%, Na 42%"}, {"frequency_cm-1": 94, "symmetry": "A (∥ b)", "relative_intensity": 2, "raman_active": true, "kinetic_energy": "S 66%"}, {"frequency_cm-1": 103, "symmetry": "A (∥ b)", "relative_intensity": 3, "raman_active": true, "kinetic_energy": "S 78%"}, {"frequency_cm-1": 107, "symmetry": "B (⊥ b)", "relative_intensity": 6, "raman_active": true, "kinetic_energy": "S 40%, Na 39%, Sb 18%"}, {"frequency_cm-1": 118, "symmetry": "B (⊥ b)", "relative_intensity": 11, "raman_active": true, "kinetic_energy": "S 59%, Sb 21%, Na 18%"}, {"frequency_cm-1": 120, "symmetry": "A (∥ b)", "relative_intensity": 5, "raman_active": true, "kinetic_energy": "S 62%, Sb 19%, Na 16%"}, {"frequency_cm-1": 121, "symmetry": "B (⊥ b)", "relative_intensity": 17, "raman_active": true, "kinetic_energy": "Na 57%, S 31%"}, {"frequency_cm-1": 124, "symmetry": "A (∥ b)", "relative_intensity": 5, "raman_active": true, "kinetic_energy": "Na 57%, S 38%"}, {"frequency_cm-1": 132, "symmetry": "A (∥ b)", "relative_intensity": 5, "raman_active": true, "kinetic_energy": "S 79%", "motion": "bends P₂S₆ groups"}, {"frequency_cm-1": 145, "symmetry": "B (⊥ b)", "relative_intensity": 3, "raman_active": true, "kinetic_energy": "S 85%", "motion": "bends P₂S₆ groups"}, {"frequency_cm-1": 148, "symmetry": "A (∥ b)", "relative_intensity": 0, "raman_active": true, "kinetic_energy": "S 92%", "motion": "bends P₂S₆ groups"}, {"frequency_cm-1": 150, "symmetry": "B (⊥ b)", "relative_intensity": 0, "raman_active": true, "kinetic_energy": "S 90%", "motion": "bends P₂S₆ groups"}, {"frequency_cm-1": 158, "symmetry": "B (⊥ b)", "relative_intensity": 8, "raman_active": true, "kinetic_energy": "S 69%, Sb 26%"}, {"frequency_cm-1": 160, "symmetry": "A (∥ b)", "relative_intensity": 4, "raman_active": true, "kinetic_energy": "S 75%", "motion": "bends P₂S₆ groups"}, {"frequency_cm-1": 161, "symmetry": "A (∥ b)", "relative_intensity": 5, "raman_active": true, "kinetic_energy": "S 61%, Sb 19%, P 19%"}, {"frequency_cm-1": 169, "symmetry": "B (⊥ b)", "relative_intensity": 2, "raman_active": true, "kinetic_energy": "S 86%", "motion": "bends P₂S₆ groups"}, {"frequency_cm-1": 181, "symmetry": "A (∥ b)", "relative_intensity": 0, "raman_active": true, "kinetic_energy": "S 91%", "motion": "bends P₂S₆ groups"}, {"frequency_cm-1": 189, "symmetry": "A (∥ b)", "relative_intensity": 1, "raman_active": true, "kinetic_energy": "S 85%", "motion": "bends P₂S₆ groups"}, {"frequency_cm-1": 193, "symmetry": "B (⊥ b)", "relative_intensity": 0, "raman_active": true, "kinetic_energy": "S 80%", "motion": "bends P₂S₆ groups"}, {"frequency_cm-1": 203, "symmetry": "B (⊥ b)", "relative_intensity": 2, "raman_active": true, "kinetic_energy": "S 79%", "motion": "bends P₂S₆ groups"}, {"frequency_cm-1": 225, "symmetry": "B (⊥ b)", "relative_intensity": 16, "raman_active": true, "kinetic_energy": "S 76%, P 21%", "motion": "bends P₂S₆ groups"}, {"frequency_cm-1": 229, "symmetry": "A (∥ b)", "relative_intensity": 0, "raman_active": true, "kinetic_energy": "S 76%, P 22%", "motion": "bends P₂S₆ groups"}, {"frequency_cm-1": 234, "symmetry": "A (∥ b)", "relative_intensity": 0, "raman_active": true, "kinetic_energy": "S 74%, P 25%", "motion": "bends P₂S₆ groups"}, {"frequency_cm-1": 235, "symmetry": "B (⊥ b)", "relative_intensity": 6, "raman_active": true, "kinetic_energy": "S 70%, P 27%", "motion": "bends P₂S₆ groups"}, {"frequency_cm-1": 255, "symmetry": "B (⊥ b)", "relative_intensity": 4, "raman_active": true, "kinetic_energy": "S 73%, P 24%", "motion": "bends P₂S₆ groups"}, {"frequency_cm-1": 256, "symmetry": "A (∥ b)", "relative_intensity": 0, "raman_active": true, "kinetic_energy": "S 76%, P 21%", "motion": "bends P₂S₆ groups"}, {"frequency_cm-1": 286, "symmetry": "A (∥ b)", "relative_intensity": 16, "raman_active": true, "kinetic_energy": "S 92%", "motion": "bends P₂S₆ groups"}, {"frequency_cm-1": 289, "symmetry": "B (⊥ b)", "relative_intensity": 18, "raman_active": true, "kinetic_energy": "S 91%", "motion": "bends P₂S₆ groups"}, {"frequency_cm-1": 297, "symmetry": "B (⊥ b)", "relative_intensity": 26, "raman_active": true, "kinetic_energy": "S 75%, P 20%", "motion": "bends P₂S₆ groups"}, {"frequency_cm-1": 304, "symmetry": "A (∥ b)", "relative_intensity": 17, "raman_active": true, "kinetic_energy": "S 88%", "motion": "bends P₂S₆ groups"}, {"frequency_cm-1": 309, "symmetry": "A (∥ b)", "relative_intensity": 29, "raman_active": true, "kinetic_energy": "S 74%, P 19%", "motion": "bends P₂S₆ groups"}, {"frequency_cm-1": 316, "symmetry": "B (⊥ b)", "relative_intensity": 1, "raman_active": true, "kinetic_energy": "S 87%", "motion": "bends P₂S₆ groups"}, {"frequency_cm-1": 366, "symmetry": "B (⊥ b)", "relative_intensity": 6, "raman_active": true, "kinetic_energy": "S 78%, P 22%", "motion": "stretches P–P"}, {"frequency_cm-1": 370, "symmetry": "A (∥ b)", "relative_intensity": 0, "raman_active": true, "kinetic_energy": "S 78%, P 22%", "motion": "stretches P–P"}, {"frequency_cm-1": 435, "symmetry": "A (∥ b)", "relative_intensity": 13, "raman_active": true, "kinetic_energy": "S 75%, P 25%", "motion": "stretches P–S symmetrically"}, {"frequency_cm-1": 437, "symmetry": "B (⊥ b)", "relative_intensity": 14, "raman_active": true, "kinetic_energy": "S 76%, P 24%", "motion": "stretches P–S symmetrically"}, {"frequency_cm-1": 506, "symmetry": "A (∥ b)", "relative_intensity": 67, "raman_active": true, "kinetic_energy": "P 66%, S 34%", "motion": "stretches P–S antisymmetrically"}, {"frequency_cm-1": 519, "symmetry": "B (⊥ b)", "relative_intensity": 6, "raman_active": true, "kinetic_energy": "P 70%, S 29%", "motion": "stretches P–S"}, {"frequency_cm-1": 530, "symmetry": "B (⊥ b)", "relative_intensity": 49, "raman_active": true, "kinetic_energy": "P 66%, S 33%", "motion": "stretches P–S antisymmetrically"}, {"frequency_cm-1": 531, "symmetry": "A (∥ b)", "relative_intensity": 10, "raman_active": true, "kinetic_energy": "P 70%, S 30%", "motion": "stretches P–S"}, {"frequency_cm-1": 556, "symmetry": "B (⊥ b)", "relative_intensity": 16, "raman_active": true, "kinetic_energy": "P 59%, S 40%", "motion": "stretches P–S antisymmetrically"}, {"frequency_cm-1": 558, "symmetry": "A (∥ b)", "relative_intensity": 9, "raman_active": true, "kinetic_energy": "P 59%, S 40%", "motion": "stretches P–S antisymmetrically"}, {"frequency_cm-1": 608, "symmetry": "A (∥ b)", "relative_intensity": 4, "raman_active": true, "kinetic_energy": "P 61%, S 39%", "motion": "stretches P–S antisymmetrically"}, {"frequency_cm-1": 611, "symmetry": "B (⊥ b)", "relative_intensity": 96, "raman_active": true, "kinetic_energy": "P 62%, S 38%", "motion": "stretches P–S antisymmetrically"}, {"frequency_cm-1": 669, "symmetry": "A (∥ b)", "relative_intensity": 26, "raman_active": true, "kinetic_energy": "P 63%, S 36%", "motion": "stretches P–S antisymmetrically"}, {"frequency_cm-1": 672, "symmetry": "B (⊥ b)", "relative_intensity": 100, "raman_active": true, "kinetic_energy": "P 64%, S 36%", "motion": "stretches P–S antisymmetrically"}]}, "structure": {"cell": {"a": 6.549, "b": 7.71, "c": 9.41, "beta": 92.62}, "sites": [["Na", "2a", 0.1883, 0, 0.0081], ["Sb", "2a", 0.3212, 0.7017, 0.4801], ["P", "2a", 0.1911, 0.2905, 0.3151], ["P", "2a", 0.3149, 0.5007, 0.1788], ["S", "2a", 0.0685, 0.7016, 0.7748], ["S", "2a", 0.1027, 0.6887, 0.1935], ["S", "2a", 0.159, 0.4057, 0.5131], ["S", "2a", 0.3765, 0.3974, -0.0047], ["S", "2a", 0.4083, 0.0976, 0.3245], ["S", "2a", 0.4341, 0.0771, 0.6943]], "relaxed_in": "r²SCAN", "starting_structure": "a calculated one from the Materials Project"}, "ground_state": {"method": "r²SCAN", "program": "dft", "energy_above_hull_meV_per_atom": 5, "magnetic_order": "none"}, "notes_on_the_results": {"notes": ["The second strongest line, at 611 cm⁻¹, is 96% as strong as the strongest, so a small error could make them change places.", "The Born charges, as means over directions and each element's atoms, are 1.44 for Na, 3.52 for Sb, 2.02 for P and −1.50 for S. A line's dipole needn't follow from the mean Born charges, since their principal values run from 1.20 to 1.83 for Na, from 2.80 to 4.40 for Sb, from 0.27 to 3.47 for P and from −2.98 to −0.52 for S.", "The remaining notes are on the crystal's structure and ground state.", "The crystal lies 5 meV per atom above another structure of this formula, one from the Materials Project in space group P2_1/c."]}, "run_times": {"this_property": ["r²SCAN DFPT Γ-point phonons, permittivity and Born charges with their ground state (20 atoms, 36 k-points, further k-points of its own for the field's response): 2.1 min on 16 vCPUs (Intel Xeon).", "r²SCAN DFPT Γ-point phonons with their ground state (20 atoms, 120 k-points): 5.0 min on 16 vCPUs (Intel Xeon).", "Together these used 1.9 vCPU-hours."]}}